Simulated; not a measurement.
{"material": "amorphous Hf₀.₆Si₀.₄O₂ on monolayer WSe₂", "family": "amorphous insulators on monolayer channels", "design": {"channel": "WSe2", "host": "Hf", "guest": "Si", "share": 0.4, "nitrogen": 0}, "what": "one periodic stack of amorphous Hf₀.₆Si₀.₄O₂ and monolayer WSe₂, with two interfaces", "formula": "Hf25W12H8O88Se24Si17", "method": "A stack is periodic, with one perfect trigonal prismatic sheet of 12 formula units between the two faces of a film of the insulator. The film was melted and quenched alone by the learned potential PET-MAD, with every mass set to 25 u, and four hydrogens on each face, which extra anions balance (two H₂O in an oxide). Restraints kept it within 21 Å, the anions apart, and each hydrogen on an anion near its face. That potential, with D3's dispersion, laid the sheet on the film and set the stack's height. Then r²SCAN+rVV10 relaxed its atoms for up to about eight steps at Γ, and r²SCAN at one other k-point lined up the sheet and the film's middle by the potentials at their atoms. The insulator's edges are medians over 6 cells of the glass alone, which PET-MAD quenched and r²SCAN relaxed. They are from PBE0 with 1/ε∞ of exact exchange, in one snapshot of PET-MAD's zero-point and 300 K vibrations. The sheet is cut from the 2H crystal, as r²SCAN+rVV10 relaxes that. Its edges are the free sheet's in HSE06, each moved as spin–orbit coupling moves r²SCAN's. The code is our DFT code, but for the crystal, the spin–orbit shifts and the glass's ε∞, which are VASP's.", "check_against_measurements": {"summary": "This method failed its check, against 20 barriers for holes by photoemission on MoS₂ and WS₂ of one or more layers. A change of insulator was 1.31 eV off (root mean square), where 0.5 was allowed and predicting no change gives 1.28. The values were 1.0 eV off, and the worst, one each of TiO₂ and ZnO, 2.5 eV. Three changes of channel on silica were 0.95 eV off, against 0.57. Six conduction edges by internal photoemission were from 0.4 eV too low to 1.4 eV too high. These figures are from before hydrogen was tethered to the anions in the melt. The channel's gap, which the barrier for electrons subtracts, is unchecked, as are the density, the permittivity and the bonds.", "properties": {}}, "caveats": ["The barriers rest on the dipoles of the film's faces, which the potential and the assumed amount of hydrogen set, and the standard errors leave that out. The potential feels no long-range field, and nothing keeps a film unpolarised. So a stack's barriers are for the film's middle, between faces whose own can differ by 2 eV. An insulator that is grown on a sheet may meet it quite differently, and its screening of the sheet's gap isn't included.", "A stack has a gap if r²SCAN gives it over 0.3 eV at its one k-point. The others are averaged in, and the mean is unsound if they are the majority.", "By our own rule, a cell is partly crystallised if its cations' strongest Bragg peak is over half a perfect crystal's. Glassy ones have 0.15 to 0.4 of it, and some lie between.", "The hybrid's gaps of these glasses can miss those of real films by about 2 eV either way. Silica's is 9.9 eV against a measured 8.9 (Afanas'ev and Stesmans, 2000).", "The quick quench leaves defects in some films, such as molecules of water, or silicon with under four anions."], "this_stack": {"electron_barrier_ev": 2.015, "hole_barrier_ev": 3.598, "r2scan_gap_at_one_k_point_ev": 2.309}, "mean_of_all_stacks": {"electron_barrier_ev": 1.664, "hole_barrier_ev": 3.944, "percent_with_a_gap": 100.0}, "partly_crystallised": false, "strongest_bragg_peak_of_the_cations": 0.261, "closest_pair_across_without_hydrogen": {"atoms": "Se–O", "angstrom": 3.07}, "hydrogens_on_no_anion": 0, "oxygens_with_two_or_more_hydrogens": 0, "silicons_with_under_four_anions": 0, "quench_ps": 14.1, "structure_from_learned_potential": {"lattice_angstrom": [[11.424, 0.0, 0.0], [-5.712, 9.894, 0.0], [0.0, 0.0, 26.673]], "sites_fractional": [["W", 0.1514, 0.658, 0.068], ["Se", 0.8186, 0.3254, 0.0058], ["Se", 0.819, 0.3257, 0.1305], ["W", 0.3186, 0.992, 0.0682], ["Se", 0.9855, 0.6588, 0.0056], ["Se", 0.9856, 0.6583, 0.1306], ["W", 0.1517, 0.1587, 0.0681], ["Se", 0.8196, 0.8257, 0.0054], ["Se", 0.8185, 0.8253, 0.1305], ["W", 0.3187, 0.4918, 0.0678], ["Se", 0.9857, 0.1588, 0.0057], ["Se", 0.9854, 0.1589, 0.1304], ["W", 0.4864, 0.8252, 0.0677], ["Se", 0.1522, 0.4918, 0.0056], ["Se", 0.1526, 0.4921, 0.1304], ["W", 0.4858, 0.3255, 0.068], ["Se", 0.1515, 0.9911, 0.0063], ["Se", 0.1518, 0.992, 0.1305], ["W", 0.6535, 0.6588, 0.0676], ["Se", 0.3187, 0.3253, 0.0061], ["Se", 0.3187, 0.3254, 0.1302], ["W", 0.819, 0.9918, 0.068], ["Se", 0.4859, 0.6584, 0.0054], ["Se", 0.4865, 0.6576, 0.1293], ["W", 0.6524, 0.1588, 0.0681], ["Se", 0.3192, 0.8255, 0.0058], ["Se", 0.3187, 0.8251, 0.1297], ["W", 0.8193, 0.4926, 0.068], ["Se", 0.4849, 0.1577, 0.0062], ["Se", 0.4856, 0.1588, 0.1304], ["W", 0.9847, 0.8244, 0.0683], ["Se", 0.6525, 0.4913, 0.0053], ["Se", 0.6524, 0.4922, 0.1303], ["W", 0.9855, 0.3255, 0.0681], ["Se", 0.6526, 0.9925, 0.0055], ["Se", 0.6523, 0.9919, 0.1302], ["O", 0.2215, 0.9729, 0.4138], ["O", 0.4873, 0.1846, 0.4139], ["O", 0.4372, 0.366, 0.3723], ["Si", 0.5214, 0.696, 0.7632], ["O", 0.8669, 0.3895, 0.7528], ["Hf", 0.5194, 0.57, 0.4914], ["Hf", 0.2228, 0.5104, 0.5351], ["O", 0.602, 0.9292, 0.529], ["Si", 0.5922, 0.9065, 0.5889], ["Si", 0.3006, 0.9793, 0.7841], ["Hf", 0.3469, 0.9171, 0.3804], ["O", 0.7884, 0.4761, 0.4689], ["O", 0.2921, 0.1691, 0.9062], ["O", 0.572, 0.6116, 0.7299], ["O", 0.9269, 0.4774, 0.6473], ["O", 0.1961, 0.6527, 0.7632], ["O", 0.2726, 0.6118, 0.6042], ["O", 0.5903, 0.2525, 0.8949], ["Hf", 0.438, 0.3287, 0.7421], ["Hf", 0.6209, 0.3968, 0.4097], ["O", 0.8527, 0.0839, 0.7873], ["Hf", 0.7198, 0.9552, 0.3566], ["O", 0.1314, 0.0514, 0.6934], ["O", 0.9201, 0.0314, 0.6082], ["Hf", 0.8408, 0.6691, 0.4945], ["O", 0.3906, 0.2343, 0.678], ["Si", 0.698, 0.299, 0.7402], ["O", 0.2854, 0.7623, 0.3293], ["O", 0.6611, 0.5241, 0.3408], ["O", 0.4653, 0.3661, 0.4721], ["O", 0.4639, 0.304, 0.5694], ["O", 0.3566, 0.1218, 0.5001], ["O", 0.8164, 0.7457, 0.669], ["O", 0.7006, 0.0467, 0.6196], ["O", 0.4349, 0.5091, 0.637], ["O", 0.8714, 0.2493, 0.5577], ["O", 0.8291, 0.2463, 0.8819], ["O", 0.3695, 0.1464, 0.7764], ["O", 0.9102, 0.2141, 0.665], ["O", 0.1505, 0.1404, 0.3248], ["O", 0.3505, 0.4283, 0.53], ["Si", 0.909, 0.4061, 0.3859], ["Hf", 0.862, 0.2479, 0.8094], ["O", 0.7154, 0.9282, 0.4364], ["O", 0.7763, 0.9581, 0.6987], ["Hf", 0.2984, 0.1608, 0.3709], ["O", 0.1187, 0.3765, 0.5915], ["Si", 0.363, 0.2786, 0.5204], ["O", 0.4296, 0.726, 0.722], ["O", 0.9238, 0.8696, 0.4516], ["O", 0.0037, 0.2299, 0.2774], ["O", 0.2659, 0.0402, 0.6121], ["Si", 0.1022, 0.6522, 0.4556], ["O", 0.1928, 0.4246, 0.4086], ["O", 0.643, 0.8386, 0.7823], ["Si", 0.2965, 0.7599, 0.616], ["Hf", 0.0544, 0.2489, 0.4347], ["O", 0.4831, 0.6586, 0.4276], ["O", 0.6273, 0.7607, 0.3341], ["Si", 0.317, 0.7722, 0.7285], ["O", 0.6485, 0.5404, 0.5358], ["O", 0.1959, 0.1755, 0.526], ["O", 0.8991, 0.65, 0.5606], ["O", 0.634, 0.3952, 0.7444], ["Si", 0.2467, 0.1353, 0.6525], ["O", 0.9631, 0.6665, 0.7117], ["O", 0.4071, 0.6714, 0.5113], ["Hf", 0.0415, 0.1876, 0.5626], ["Hf", 0.0084, 0.8651, 0.7161], ["O", 0.6204, 0.7907, 0.6097], ["O", 0.1462, 0.8916, 0.7681], ["O", 0.2505, 0.715, 0.4265], ["Hf", 0.52, 0.5758, 0.3681], ["O", 0.8977, 0.3074, 0.4338], ["O", 0.3587, 0.0508, 0.3325], ["Hf", 0.426, 0.1862, 0.857], ["O", 0.4134, 0.6008, 0.8051], ["O", 0.0162, 0.5624, 0.4056], ["O", 0.6288, 0.9743, 0.2989], ["O", 0.01, 0.4176, 0.34], ["Hf", 0.8841, 0.6351, 0.6339], ["O", 0.8829, 0.9686, 0.3028], ["Si", 0.4755, 0.116, 0.4689], ["Hf", 0.5082, 0.8351, 0.4646], ["O", 0.678, 0.2421, 0.6839], ["Hf", 0.2466, 0.4169, 0.6502], ["Hf", 0.8024, 0.2794, 0.6265], ["O", 0.6688, 0.5089, 0.6291], ["O", 0.3822, 0.9213, 0.7511], ["O", 0.5178, 0.8951, 0.3836], ["O", 0.0749, 0.9159, 0.5432], ["O", 0.0464, 0.7506, 0.4694], ["O", 0.7606, 0.3718, 0.3723], ["O", 0.0649, 0.376, 0.8068], ["O", 0.4398, 0.3604, 0.8226], ["Hf", 0.232, 0.4837, 0.7716], ["O", 0.6693, 0.1989, 0.7874], ["Hf", 0.8125, 0.3271, 0.5034], ["O", 0.2927, 0.3788, 0.7293], ["Si", 0.8337, 0.055, 0.6501], ["O", 0.1925, 0.2273, 0.6244], ["O", 0.3378, 0.9876, 0.8431], ["O", 0.9266, 0.1229, 0.3709], ["Hf", 0.0202, 0.5355, 0.716], ["Hf", 0.6169, 0.6542, 0.6559], ["O", 0.4305, 0.7468, 0.2318], ["O", 0.7228, 0.7728, 0.5055], ["O", 0.6515, 0.5824, 0.4321], ["O", 0.211, 0.7982, 0.5776], ["Hf", 0.198, 0.566, 0.3658], ["O", 0.2434, 0.7538, 0.6742], ["O", 0.8893, 0.88, 0.7654], ["Si", 0.1487, 0.8965, 0.5905], ["O", 0.4497, 0.8797, 0.6117], ["O", 0.0883, 0.554, 0.5011], ["O", 0.9291, 0.0657, 0.4959], ["O", 0.1499, 0.4703, 0.7007], ["O", 0.6273, 0.1899, 0.4903], ["Hf", 0.4654, 0.7867, 0.3018], ["Si", 0.8196, 0.9147, 0.4755], ["O", 0.1639, 0.1564, 0.4277], ["O", 0.3655, 0.5839, 0.3299], ["O", 0.0904, 0.3254, 0.5014], ["Si", 0.0063, 0.127, 0.318], ["Si", 0.6186, 0.4217, 0.5765], ["O", 0.7219, 0.3606, 0.5709], ["Hf", 0.1288, 0.9949, 0.4749], ["Si", 0.7923, 0.9413, 0.7593], ["O", 0.0498, 0.8245, 0.6375], ["O", 0.4242, 0.9568, 0.4596], ["H", 0.7546, 0.5902, 0.3358], ["H", 0.8567, 0.9461, 0.2682], ["H", 0.9961, 0.3036, 0.293], ["H", 0.4497, 0.799, 0.2016], ["H", 0.2095, 0.0847, 0.9099], ["H", 0.6745, 0.251, 0.8927], ["H", 0.4787, 0.4492, 0.8371], ["H", 0.8934, 0.2758, 0.9088]]}, "structure_after_r2scan": {"lattice_angstrom": [[11.424, 0.0, 0.0], [-5.712, 9.894, 0.0], [0.0, 0.0, 26.673]], "sites_fractional": [["W", 0.1039, 0.6326, 0.0675], ["Se", 0.7704, 0.299, 0.0049], ["Se", 0.7703, 0.2993, 0.13], ["W", 0.2706, 0.9656, 0.0676], ["Se", 0.9374, 0.6327, 0.0048], ["Se", 0.9369, 0.6322, 0.1301], ["W", 0.1041, 0.1331, 0.0676], ["Se", 0.7708, 0.7991, 0.0046], ["Se", 0.7699, 0.7987, 0.1299], ["W", 0.27, 0.4658, 0.0677], ["Se", 0.9376, 0.1329, 0.0047], ["Se", 0.9372, 0.1324, 0.1301], ["W", 0.437, 0.7987, 0.0673], ["Se", 0.1037, 0.466, 0.0049], ["Se", 0.1036, 0.4659, 0.1304], ["W", 0.4371, 0.299, 0.0674], ["Se", 0.1031, 0.9654, 0.0052], ["Se", 0.1038, 0.9659, 0.1301], ["W", 0.6041, 0.6318, 0.067], ["Se", 0.2708, 0.3008, 0.0054], ["Se", 0.2707, 0.2993, 0.1303], ["W", 0.7711, 0.9659, 0.0672], ["Se", 0.4368, 0.632, 0.0047], ["Se", 0.4376, 0.6309, 0.1293], ["W", 0.6033, 0.1326, 0.0673], ["Se", 0.2705, 0.7992, 0.0048], ["Se", 0.2704, 0.799, 0.1302], ["W", 0.7705, 0.4659, 0.0672], ["Se", 0.4363, 0.1317, 0.0049], ["Se", 0.437, 0.1325, 0.1302], ["W", 0.9369, 0.7988, 0.0675], ["Se", 0.6036, 0.4649, 0.0043], ["Se", 0.604, 0.4657, 0.1299], ["W", 0.9372, 0.2991, 0.0676], ["Se", 0.6038, 0.9658, 0.0048], ["Se", 0.6047, 0.9667, 0.1296], ["O", 0.2371, 0.9784, 0.4141], ["O", 0.4945, 0.18, 0.4117], ["O", 0.4408, 0.3636, 0.3715], ["Si", 0.5354, 0.7043, 0.7642], ["O", 0.8477, 0.384, 0.7521], ["Hf", 0.5453, 0.577, 0.49], ["Hf", 0.2477, 0.52, 0.5345], ["O", 0.6326, 0.9367, 0.527], ["Si", 0.6145, 0.9122, 0.587], ["Si", 0.3121, 0.9814, 0.7868], ["Hf", 0.3683, 0.9308, 0.3807], ["O", 0.8358, 0.5088, 0.4763], ["O", 0.2691, 0.1699, 0.9044], ["O", 0.5821, 0.6166, 0.731], ["O", 0.9358, 0.4708, 0.6547], ["O", 0.215, 0.6658, 0.7631], ["O", 0.2921, 0.6251, 0.6029], ["O", 0.5781, 0.2662, 0.8947], ["Hf", 0.4316, 0.323, 0.7422], ["Hf", 0.6199, 0.3943, 0.4059], ["O", 0.8656, 0.0938, 0.7891], ["Hf", 0.7351, 0.9594, 0.3555], ["O", 0.1295, 0.0501, 0.6937], ["O", 0.9372, 0.037, 0.608], ["Hf", 0.8836, 0.6917, 0.5057], ["O", 0.3888, 0.2261, 0.679], ["Si", 0.6855, 0.2863, 0.7364], ["O", 0.3026, 0.7735, 0.3304], ["O", 0.6584, 0.5151, 0.3354], ["O", 0.4888, 0.3692, 0.4725], ["O", 0.4815, 0.3114, 0.5703], ["O", 0.3747, 0.1274, 0.5007], ["O", 0.8276, 0.7419, 0.6753], ["O", 0.72, 0.0504, 0.6197], ["O", 0.448, 0.5133, 0.6381], ["O", 0.8915, 0.26, 0.5579], ["O", 0.8293, 0.2752, 0.8772], ["O", 0.369, 0.1461, 0.7784], ["O", 0.9278, 0.22, 0.6657], ["O", 0.161, 0.1481, 0.3236], ["O", 0.3725, 0.4346, 0.5278], ["Si", 0.9282, 0.4234, 0.3881], ["Hf", 0.8527, 0.2511, 0.8063], ["O", 0.7348, 0.9292, 0.4349], ["O", 0.796, 0.9652, 0.7002], ["Hf", 0.3037, 0.16, 0.3698], ["O", 0.1377, 0.3878, 0.5897], ["Si", 0.3815, 0.2841, 0.521], ["O", 0.4466, 0.736, 0.7223], ["O", 0.9495, 0.8816, 0.4511], ["O", 0.0168, 0.2447, 0.278], ["O", 0.2591, 0.0417, 0.61], ["Si", 0.1288, 0.6656, 0.457], ["O", 0.2094, 0.4316, 0.4068], ["O", 0.6587, 0.8455, 0.7833], ["Si", 0.3168, 0.7748, 0.6141], ["Hf", 0.0712, 0.2579, 0.4343], ["O", 0.5017, 0.6664, 0.4262], ["O", 0.6412, 0.766, 0.3323], ["Si", 0.3345, 0.7843, 0.7281], ["O", 0.6724, 0.5502, 0.5371], ["O", 0.2132, 0.179, 0.5275], ["O", 0.9241, 0.6437, 0.5697], ["O", 0.6238, 0.3845, 0.7415], ["Si", 0.2446, 0.1345, 0.6527], ["O", 0.9805, 0.6647, 0.7174], ["O", 0.4335, 0.6785, 0.511], ["Hf", 0.0562, 0.1958, 0.5625], ["Hf", 0.0184, 0.8645, 0.7194], ["O", 0.6373, 0.7941, 0.61], ["O", 0.1593, 0.8918, 0.7692], ["O", 0.2763, 0.7256, 0.4277], ["Hf", 0.5307, 0.5804, 0.3654], ["O", 0.9192, 0.3229, 0.4348], ["O", 0.3667, 0.0537, 0.3307], ["Hf", 0.4098, 0.1889, 0.8592], ["O", 0.4246, 0.61, 0.8056], ["O", 0.0403, 0.5797, 0.4069], ["O", 0.6418, 0.9836, 0.3], ["O", 0.0247, 0.4322, 0.341], ["Hf", 0.8969, 0.6288, 0.6425], ["O", 0.8969, 0.9821, 0.2997], ["Si", 0.495, 0.1251, 0.4688], ["Hf", 0.5281, 0.8414, 0.4635], ["O", 0.6763, 0.2349, 0.6798], ["Hf", 0.2589, 0.4283, 0.6499], ["Hf", 0.8153, 0.281, 0.627], ["O", 0.6829, 0.5126, 0.6309], ["O", 0.3997, 0.9298, 0.7545], ["O", 0.5376, 0.9055, 0.384], ["O", 0.0634, 0.9036, 0.5441], ["O", 0.0841, 0.7704, 0.4741], ["O", 0.7798, 0.3914, 0.3761], ["O", 0.0549, 0.4028, 0.7913], ["O", 0.4251, 0.3614, 0.8215], ["Hf", 0.2454, 0.4951, 0.7702], ["O", 0.66, 0.1824, 0.7822], ["Hf", 0.8358, 0.3463, 0.5046], ["O", 0.2949, 0.3828, 0.7274], ["Si", 0.8531, 0.0604, 0.651], ["O", 0.1997, 0.2348, 0.6258], ["O", 0.3444, 0.9935, 0.8461], ["O", 0.9407, 0.1315, 0.3706], ["Hf", 0.0244, 0.524, 0.7257], ["Hf", 0.6305, 0.6571, 0.6573], ["O", 0.4487, 0.7667, 0.2308], ["O", 0.749, 0.7782, 0.505], ["O", 0.655, 0.5771, 0.427], ["O", 0.2236, 0.8083, 0.5774], ["Hf", 0.2147, 0.5773, 0.3659], ["O", 0.2767, 0.7824, 0.6726], ["O", 0.906, 0.8892, 0.7692], ["Si", 0.1467, 0.8922, 0.5916], ["O", 0.4697, 0.891, 0.6041], ["O", 0.1139, 0.5632, 0.5011], ["O", 0.9448, 0.0735, 0.4958], ["O", 0.1731, 0.4962, 0.6984], ["O", 0.6497, 0.2151, 0.4862], ["Hf", 0.4797, 0.7957, 0.3009], ["Si", 0.8409, 0.9212, 0.4746], ["O", 0.1771, 0.1603, 0.4283], ["O", 0.378, 0.5921, 0.3284], ["O", 0.1142, 0.3337, 0.5006], ["Si", 0.0183, 0.1385, 0.317], ["Si", 0.6364, 0.4285, 0.5774], ["O", 0.7369, 0.3642, 0.5723], ["Hf", 0.1488, 0.0024, 0.4764], ["Si", 0.8092, 0.9504, 0.7614], ["O", 0.0593, 0.8207, 0.6414], ["O", 0.4481, 0.9669, 0.4615], ["H", 0.753, 0.5735, 0.3284], ["H", 0.8705, 0.9635, 0.265], ["H", 0.0105, 0.3188, 0.2939], ["H", 0.4813, 0.821, 0.201], ["H", 0.2009, 0.0927, 0.922], ["H", 0.6647, 0.27, 0.8917], ["H", 0.4762, 0.4519, 0.8349], ["H", 0.8802, 0.302, 0.9078]]}, "definitions": "The barrier for holes is the channel's valence edge less the insulator's, and that for electrons is the insulator's conduction edge less the channel's. By our own rule, the glass's valence edge passes over one filled level for every 20 anions, which in oxides usually puts it 0.2 to 0.7 eV under the highest, and with nitrogen can put it further. Its conduction edge passes over up to as many empty levels that are spread over fewer than ten atoms.", "run_times": ["r²SCAN and HSE06 on the channel in our DFT code, 2 runs (3 to 12 atoms): 24 to 45 s each on 16 vCPUs (AMD EPYC, Intel Xeon).", "melt, quench and vibrations of the glass with PET-MAD, 6 runs (105 atoms): 1,187 to 1,259 s each on 4 vCPUs (Intel Xeon).", "r²SCAN relaxation of the glass in our DFT code, 6 runs (105 atoms): 178 to 429 s each on 16 vCPUs (AMD EPYC, Intel Xeon).", "levels of the glass in our DFT code, once with HSE06 and twice with dielectric-dependent PBE0, 6 runs (105 atoms): 356 to 573 s each on 16 vCPUs (AMD EPYC, Intel Xeon).", "melt and quench of the film with PET-MAD, 16 runs (138 atoms): 2,014 to 2,903 s each on 4 vCPUs (AMD EPYC).", "relaxation of the sheet on the film with PET-MAD and D3, 16 runs (174 atoms): 457 to 804 s each on 4 vCPUs (AMD EPYC).", "r²SCAN+rVV10 relaxation of the stack in our DFT code, 16 runs (174 atoms): 129 to 276 s each on 16 vCPUs (AMD EPYC, Intel Xeon)."]}